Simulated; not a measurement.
{"formula": "Ca6Pt3Ag", "space_group": "P2_1/m", "property": "relaxed structure and formation energy", "method": {"name": "r²SCAN", "program": "our DFT code", "known_error": "On alloys and other crystals with few anions or none in our tests, it missed measured formation enthalpies by 0.05 eV per atom and volumes by 1.5% on average. Its competing phases and elements may have used any of our builds. Put on one zero, their energies agreed within 0.13 meV per atom in nine of ten, but about one magnetic run in fifty ended in another state."}, "notes": ["A learned potential took the relaxation's first steps, and DFT finished it. No distortion of lower symmetry was looked for, except any that an order of spins or orbitals brings, so the crystal may be unstable against one.", "The values with spin–orbit coupling rest on a further run, with no atom moved. All the others leave it out. In our tests on six compounds, our DFT code and VASP differed by 0.01 eV per atom on average in the coupling's effect on the formation energy.", "The hull is built from a list of measured and predicted phases of these elements, in the same method. Most of those were relaxed by a learned potential and then loosely by DFT, which in a few left the potential's cell as it was.", "In our tests the cohesive energies of 22 transition metals missed by 0.4 eV per atom on average, and a compound carries its elements' errors in proportion.", "The states at the Fermi level are averaged over about 0.1 eV.", "A label such as Ca1 counts that element's sites, in the structure's order.", "The formation energy is relative to fcc Ca, fcc Pt and fcc Ag.", "Our list of phases has no other structure of this formula, so none was compared."], "values": {"formation_energy_eV_per_atom": -0.678, "energy_above_hull_meV_per_atom": 86, "cohesive_energy_eV_per_atom": 3.92, "band_gap_eV": 0.0, "states_at_fermi_level_per_eV_per_atom": 0.47, "unenhanced_sommerfeld_coefficient_mJ_per_K2_per_mol_of_atoms": 1.1, "density_g_per_cm3": 5.73, "volume_Å3_per_atom": 27.05, "magnetic_order": "none", "formation_energy_with_spin_orbit_eV_per_atom": -0.642, "band_gap_with_spin_orbit_eV": 0.0, "states_at_fermi_level_with_spin_orbit_per_eV_per_atom": 0.47, "dimensions_of_bonding": 3, "is_polar": false, "nearest_neighbours_Å": {"Ca–Pt": 2.83, "Pt–Ag": 2.86, "Pt–Pt": 2.89}, "neighbours": {"Ca1": "4 Pt (1 at 2.83, 2 at 3.01 and 1 at 3.33 Å) and 2 Ca at 3.43 Å", "Ca2": "4 Pt (2 at 2.99, 1 at 3.05 and 1 at 3.25 Å) and 3 Ca (1 at 3.59 and 2 at 3.61 Å)", "Ca3": "2 Pt at 2.85 Å, 3 Ag (2 at 3.13 and 1 at 3.64 Å) and 6 Ca at 3.65 to 3.83 Å", "Ca4": "5 Pt (2 at 2.90, 1 at 3.07 and 2 at 3.51 Å), 2 Ag at 3.16 Å and 4 Ca (1 at 3.43, 2 at 3.61 and 1 at 3.62 Å)", "Ca5": "4 Pt (2 at 2.91, 1 at 3.15 and 1 at 3.16 Å), 1 Ag at 3.23 Å and 1 Ca at 3.62 Å", "Ca6": "3 Pt (1 at 2.83 and 2 at 2.86 Å), 2 Ag at 3.01 Å and 7 Ca at 3.43 to 3.77 Å [distorted cuboctahedron]", "Pt1": "1 Ag at 2.86 Å and 8 Ca at 2.86 to 3.51 Å", "Pt2": "2 Pt at 2.89 Å and 7 Ca at 2.90 to 3.25 Å", "Pt3": "7 Ca at 2.83 to 3.16 Å", "Ag": "1 Pt at 2.86 Å and 8 Ca (7 at 3.01 to 3.23 and 1 at 3.64 Å)"}, "lowest_mixture_of_other_formulas": [{"formula": "Ca5Pt2Ag", "space_group": "I4/mcm", "share_of_atoms": 0.533, "formation_energy_eV_per_atom": -0.693, "structure_is_from": "Alexandria"}, {"formula": "Ca3Pt2", "space_group": "R-3", "share_of_atoms": 0.333, "formation_energy_eV_per_atom": -0.911, "structure_is_from": "the Materials Project"}, {"formula": "Ca2PtAg", "space_group": "P2_1/m", "share_of_atoms": 0.133, "formation_energy_eV_per_atom": -0.675, "structure_is_from": "Alexandria"}], "energy_above_that_mixture_meV_per_atom": 86}, "structure": {"cell": {"a": 10.565, "b": 4.364, "c": 12.549, "beta": 110.74}, "sites": [["Ca", "2e", 0.0265, 0.25, 0.3939], ["Ca", "2e", 0.0795, 0.25, 0.9156], ["Ca", "2e", 0.3853, 0.25, 0.5703], ["Ca", "2e", 0.6592, 0.25, 0.9059], ["Ca", "2e", 0.6602, 0.25, 0.1949], ["Ca", "2e", 0.7664, 0.25, 0.6776], ["Pt", "2e", 0.1259, 0.25, 0.1697], ["Pt", "2e", 0.4039, 0.25, 0.9689], ["Pt", "2e", 0.7987, 0.25, 0.4629], ["Ag", "2e", 0.412, 0.25, 0.2887]], "relaxed_in": "r²SCAN", "before_relaxation": {"source": "a calculated one from the Alexandria database", "space_group": "P2_1/m", "cell": {"a": 10.59, "b": 4.436, "c": 12.494, "beta": 110.83}, "sites": [["Ca", "2e", 0.0277, 0.25, 0.3932], ["Ca", "2e", 0.0807, 0.25, 0.9154], ["Ca", "2e", 0.3856, 0.25, 0.5699], ["Ca", "2e", 0.6588, 0.25, 0.9057], ["Ca", "2e", 0.6606, 0.25, 0.1946], ["Ca", "2e", 0.7662, 0.25, 0.6772], ["Pt", "2e", 0.1233, 0.25, 0.1703], ["Pt", "2e", 0.4032, 0.25, 0.9689], ["Pt", "2e", 0.7975, 0.25, 0.4608], ["Ag", "2e", 0.4131, 0.25, 0.2904]]}}, "notes_on_the_results": {"notes": ["No lower state came from starting with parallel or opposed spins."]}, "run_times": {"relaxation_and_ground_state": ["The learned potential PET-MAD, first guess at the structure, which DFT may not use (20 atoms): 18 s on 4 vCPUs (AMD EPYC).", "Our DFT code, r²SCAN single point (20 atoms, 18 k-points, spin-polarised): 44 s on 4 vCPUs (Intel Xeon).", "Our DFT code, r²SCAN single point, 14 runs (20 atoms): from 9 s (60 k-points, light settings) to 51 s (60 k-points, spin-polarised, light settings) on 16 vCPUs, summing to 5.7 min.", "Our DFT code, r²SCAN relaxation (20 atoms, 72 k-points, 5 steps): 62 s on 16 vCPUs (Intel Xeon).", "Our DFT code, r²SCAN single point with band energies (20 atoms, 90 k-points, bands at 140 k-points): 79 s on 16 vCPUs (Intel Xeon).", "Our DFT code, r²SCAN single point with density of states (20 atoms, 48 k-points, 384-point k-mesh for the density of states): 60 s on 16 vCPUs (Intel Xeon).", "Our DFT code, r²SCAN+SOC single point with density of states (20 atoms, 48 k-points, 384-point k-mesh for the density of states): 2.4 min on 16 vCPUs (Intel Xeon).", "Together these used 3.1 vCPU-hours."]}}